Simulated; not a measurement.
{"what": "The passage of one Al atom through monolayer 1H-WSe₂ with no defect.", "series": ["Metals through monolayer 1H-WSe₂ with no defect (the metal changes)", "Al through monolayer 1H-WSe₂ with no defect, under biaxial tension (the strain changes)", "Al through openings in monolayer 1H-WSe₂ (the opening changes)", "Al through sheets with no defect (the sheet changes)"], "method": "Plane-wave PAW DFT in our DFT code, with a smooth cutoff about 450 eV, Gaussian smearing of 0.01 eV, a dipole correction and a search for lower electronic states at each minimum and top. Structures, and every value that names no other method, are from r²SCAN+rVV10 on Γ alone, at its own lattice constant. The values of HSE06+rVV10, rev-vdW-DF2, RPBE are single points at those structures, and not their own minima or saddles. HSE06's rVV10 has our DFT code's own fitted damping. RPBE has no dispersion. Each value under energies includes the change that r²SCAN+rVV10 gave on a Γ-centred 3×3 k-mesh. The periodic cell is neutral, with one guest, and the sheet free-standing, with no substrate, metal film or field. Energies are static, with no zero-point or thermal terms, and with collinear spin and no spin–orbit coupling.", "search": "The learned potential PET-MAD-S 1.6 proposed the structures: it dropped the atom on up to ten spots of each face (or of one, where they're alike) and put it at 16 random places in the sheet, all within 2.5 Å of the cell's middle, and relaxed 6 ways through, of which 3 had their minima relaxed in DFT. The minima and tops given here were then relaxed in r²SCAN+rVV10, with every atom free and the cell fixed, the tops by a climbing elastic band. The atom was also dropped on any of the usual sites that those lacked in r²SCAN+rVV10 itself. The path is the lowest over all those hops, which may be joined through copies by symmetry. Hops that looked far lower than the highest weren't climbed. No path was tried on which the atom stays behind in place of one of the sheet's, so a lower route may exist.", "lab_check": "The barriers are unchecked, as we found no measured one for a metal's passage through a known opening. Against related measurements, mostly on supported sheets or bulk crystals, r²SCAN+rVV10 missed two of our marks. Taking a top under the free atom's energy plus 0.3 eV as passable, it gave 4 of 5 reported outcomes (3 of them inferred with DFT's help), but not the only one that was blocked, Au at bilayer silica. For K on graphene it gave a binding 46% (0.46 eV) stronger, and a height just over 7% lower, than those on graphite, against marks of 25% and 7%. It met our marks on 6 bond lengths in graphene's holes (1.2% off on average; 4 are EXAFS fits of N-doped carbon powders) and on adatoms' sites and magnetism (5 of 6 right, but not Co's site).", "known_errors": "The search can miss a lower path or minimum. A second one, with other random starts and twice the effort, moved 5 of 58 random cases' barriers by over 0.1 eV: one down by 0.4 eV (53%), and four up by 8 to 14%. Another learned potential led DFT to a barrier over 0.1 eV lower in 2 of 27 (by 4 to 5%), and to such a deeper minimum in 1 of 28 (by 7% of its binding). Cells about twice as large moved 10 barriers by 0.05 eV on average (1.5% of their mean, but 45% of the smallest), and their binding energies by up to 7%, though the cases that depend most on the k-mesh weren't among them. In 4 cases VASP, on the same structures, differed by up to 0.02 eV in the barrier (at most 8%) and up to 0.13 eV in the binding energy (29% of that one).", "definitions": "A minimum counts if the guest has pulled none of the sheet's atoms from its place, or else only where no other was found. A landing is the lowest such one that an atom dropped from that side relaxed into, which can lie within the sheet, or at which the proposed paths stopped at over 2.2 Å from the middle on that side, if the way from there has the same top. A barrier is the path's top over that landing, so it leaves out the energy to get away again afterwards. The binding energy is the free atom's and the empty sheet's, less that of the deepest minimum that counts, which needn't lie on the path. A height is over the sheet's middle plane, as that lies about the atom. The solid metal is fcc Al.", "empty_sheet": {"cell": "W27Se54", "unstrained_lattice_constant_A": 3.299, "faces_are_alike": true, "widest_straight_channel_radius_to_the_nuclei_A": 1.9, "cell_moment_muB": {"r²SCAN+rVV10": 0.0, "HSE06+rVV10": 0.0, "rev-vdW-DF2": 0.0, "RPBE": 0.0}, "highest_filled_and_lowest_empty_level_from_the_upper_vacuum_eV": {"r²SCAN+rVV10": [-5.34, -3.64], "HSE06+rVV10": [-5.56, -3.5]}}, "free_atom_moment_muB": {"r²SCAN+rVV10": 1.0, "HSE06+rVV10": 1.0, "rev-vdW-DF2": 1.0, "RPBE": 1.0}, "energies": {"barrier_from_above_eV": {"r²SCAN+rVV10": 2.29, "HSE06+rVV10": 2.27, "rev-vdW-DF2": 2.56, "RPBE": 2.54}, "binding_energy_eV": {"r²SCAN+rVV10": 0.95, "HSE06+rVV10": 1.04, "rev-vdW-DF2": 0.89, "RPBE": 0.38}, "top_over_the_free_atom_eV": {"r²SCAN+rVV10": 1.34, "HSE06+rVV10": 1.24, "rev-vdW-DF2": 1.67, "RPBE": 2.16}, "deepest_minimum_over_the_solid_metal_eV": {"r²SCAN+rVV10": 2.78}, "top_over_the_solid_metal_eV": {"r²SCAN+rVV10": 5.07}}, "agreement": {"barrier_from_above": "The 4 functionals span 0.29 eV (13% of r²SCAN+rVV10's value), and agree on the sign.", "binding_energy": "The 4 functionals span 0.66 eV (69% of r²SCAN+rVV10's value), and agree on the sign.", "top_over_the_free_atom": "The 4 functionals span 0.92 eV (69% of r²SCAN+rVV10's value), and agree on the sign."}, "rates": {"about": "log₁₀ of the passages a second of an atom at the upper landing, by Arrhenius's law with an assumed, and not calculated, attempt frequency of 10¹³ per second. It leaves out getting away on the far side, and the atom's leaving by easier ways.", "at_100_C": {"r²SCAN+rVV10": -17.9, "HSE06+rVV10": -17.7, "rev-vdW-DF2": -21.6, "RPBE": -21.3, "spread_in_decades": 3.9}, "at_400_C": {"r²SCAN+rVV10": -4.1, "HSE06+rVV10": -4.0, "rev-vdW-DF2": -6.2, "RPBE": -6.0, "spread_in_decades": 2.2}}, "landing_from_above": {"height_A": 3.47, "nearest_neighbours_A": {"Se": [2.69, 2.69, 2.69]}, "guest_hirshfeld_moment_muB": 0.0, "guest_bader_charge_e": 0.9, "largest_move_of_a_sheet_atom_A": 0.07, "cell_moment_muB": {"r²SCAN+rVV10": 1.0, "HSE06+rVV10": 1.0, "rev-vdW-DF2": 1.0, "RPBE": 1.0}, "about_the_moments": "On the finer k-mesh r²SCAN+rVV10 gives the cell 0.56 μB, so these moments, and the splitting of any levels, come partly from the coarser one.", "highest_filled_and_lowest_empty_level_from_the_upper_vacuum_eV": {"r²SCAN+rVV10": [-3.59, -3.51], "HSE06+rVV10": [-3.63, -3.36]}}, "top_of_the_path": {"height_A": 0.81, "nearest_neighbours_A": {"Se": [2.24, 2.36, 2.48], "W": [2.46, 2.59, 2.92]}, "guest_hirshfeld_moment_muB": 0.08, "guest_bader_charge_e": 2.14, "sheet_bonds_opened": ["Se–W from 2.53 to 4.39 Å", "Se–W from 2.53 to 3.12 Å"], "sheet_bonds_made": ["Se–W from 4.16 to 2.89 Å", "Se–W from 4.16 to 2.84 Å"], "largest_move_of_a_sheet_atom_A": 1.31, "cell_moment_muB": {"r²SCAN+rVV10": 1.0, "HSE06+rVV10": 1.0, "rev-vdW-DF2": 1.0, "RPBE": 1.0}, "highest_filled_and_lowest_empty_level_from_the_upper_vacuum_eV": {"r²SCAN+rVV10": [-4.66, -4.15], "HSE06+rVV10": [-4.9, -4.03]}, "energy_of_bending_the_sheet_alone_eV": 5.73}, "path": {"about": "From above to below, in r²SCAN+rVV10, without the finer mesh. Energies count from the landing from above, and the images' include the smearing's entropy.", "steps": [{"minimum_eV": 0.0, "height_A": 3.47, "nearest_neighbours_A": {"Se": [2.69, 2.69, 2.69]}}, {"hop": "climbed", "top_eV": 1.69, "images_height_A": [3.47, 2.73, 2.2, 2.01, 1.91, 2.01, 2.08], "images_eV": [0.0, 1.28, 1.69, 1.42, 0.5, 0.13, -0.01], "images_cell_moment_muB": [1.0, 1.0, 1.0, 1.0, 1.0, 1.0, 1.0]}, {"minimum_eV": -0.01, "height_A": 2.08, "nearest_neighbours_A": {"Se": [2.18], "W": [2.76, 2.76, 2.84]}}, {"hop": "climbed", "top_eV": 2.32, "images_height_A": [2.08, 1.96, 1.62, 1.43, 1.0, 0.81, 0.39, -0.0], "images_eV": [-0.01, 0.27, 0.86, 1.88, 2.28, 2.32, 1.98, 1.67], "images_cell_moment_muB": [1.0, 1.0, 1.0, 1.0, 1.0, 1.0, 1.0, 1.0]}, {"minimum_eV": 1.67, "height_A": -0.0, "nearest_neighbours_A": {"Se": [2.34, 2.34], "W": [2.42, 2.61, 2.94]}}, {"hop": "a copy of another by symmetry", "top_eV": 2.32, "images_height_A": [0.0, -0.39, -0.81, -1.0, -1.43, -1.62, -1.96, -2.08], "images_eV": [1.67, 1.98, 2.32, 2.28, 1.88, 0.86, 0.27, -0.01], "images_cell_moment_muB": [1.0, 1.0, 1.0, 1.0, 1.0, 1.0, 1.0, 1.0]}, {"minimum_eV": -0.01, "height_A": -2.08, "nearest_neighbours_A": {"Se": [2.18], "W": [2.76, 2.76, 2.84]}}, {"hop": "a copy of another by symmetry", "top_eV": 1.69, "images_height_A": [-2.08, -2.01, -1.91, -2.01, -2.2, -2.73, -3.47], "images_eV": [-0.01, 0.13, 0.5, 1.42, 1.69, 1.28, 0.0], "images_cell_moment_muB": [1.0, 1.0, 1.0, 1.0, 1.0, 1.0, 1.0]}, {"minimum_eV": 0.0, "height_A": -3.47, "nearest_neighbours_A": {"Se": [2.69, 2.69, 2.69]}}], "higher_paths_tops_eV": [2.43, 2.65]}, "structures": {"about": "Cartesian positions in Å, from r²SCAN+rVV10, of the guest and of 24 of the sheet's atoms about its way.", "cell": [[14.846, 8.572, 0.0], [-14.846, 8.572, 0.0], [0.0, 0.0, 17.0]], "empty": ["W 4.95 -0.95 0.00", "W 3.30 1.90 0.00", "Se 4.95 0.95 1.67", "Se 4.95 0.95 -1.67", "W 0.00 1.90 0.00", "Se 1.65 0.95 1.67", "Se 1.65 0.95 -1.67", "Se 0.00 3.81 1.67", "Se 0.00 3.81 -1.67", "W 0.00 -3.81 0.00", "Se 1.65 -4.76 1.67", "Se 1.65 -4.76 -1.67", "W -1.65 -0.95 0.00", "Se 0.00 -1.90 1.67", "Se 0.00 -1.90 -1.67", "W 3.30 -3.81 0.00", "W 1.65 -0.95 0.00", "Se 3.30 -1.90 1.67", "Se 3.30 -1.90 -1.67", "Se -3.30 -1.90 1.67", "Se -3.30 -1.90 -1.67", "W -3.30 1.90 0.00", "Se -1.65 0.95 1.67", "Se -1.65 0.95 -1.67"], "landing_from_above": ["Al 1.65 -0.95 3.51", "W 4.97 -0.92 0.01", "W 3.33 1.91 0.01", "Se 4.98 0.97 1.69", "Se 4.95 0.96 -1.66", "W -0.04 1.91 0.01", "Se 1.65 1.02 1.69", "Se 1.65 0.94 -1.62", "Se -0.01 3.83 1.66", "Se 0.00 3.80 -1.66", "W 0.02 -3.84 0.01", "Se 1.65 -4.80 1.69", "Se 1.65 -4.77 -1.67", "W -1.67 -0.92 0.01", "Se -0.06 -1.94 1.68", "Se 0.01 -1.90 -1.61", "W 3.28 -3.84 0.01", "W 1.65 -0.95 0.06", "Se 3.35 -1.94 1.69", "Se 3.29 -1.90 -1.62", "Se -3.32 -1.90 1.66", "Se -3.29 -1.90 -1.66", "W -3.31 1.91 0.00", "Se -1.68 0.97 1.69", "Se -1.66 0.96 -1.67"], "top_of_the_path": ["Al 0.66 -0.64 0.97", "W 5.20 -1.22 -0.11", "W 3.24 2.22 -0.10", "Se 4.83 0.85 1.45", "Se 4.87 0.89 -1.71", "W -0.11 2.03 0.08", "Se 1.70 1.30 1.79", "Se 1.53 1.20 -1.74", "Se -0.02 3.94 1.70", "Se -0.06 3.86 -1.65", "W -0.04 -3.92 0.18", "Se 1.71 -4.83 1.72", "Se 1.58 -4.76 -1.61", "W -1.80 -0.97 0.22", "Se -0.35 -2.22 2.19", "Se 0.22 -1.82 -1.17", "W 3.34 -3.94 -0.03", "W 2.79 -0.34 -0.21", "Se 3.37 -2.00 1.58", "Se 3.47 -2.08 -1.84", "Se -3.48 -1.96 1.78", "Se -3.27 -1.92 -1.59", "W -3.33 1.90 0.07", "Se -1.74 1.02 1.81", "Se -1.68 0.90 -1.53"]}, "run_times": ["relaxation with r²SCAN+rVV10 in our DFT code (3 atoms): 8 s on 8 vCPUs (AMD EPYC).", "starting structures, relaxed by the learned potential PET-MAD-S 1.6 (81 atoms): 38 s on 4 vCPUs (AMD EPYC).", "r²SCAN+rVV10 relaxations in our DFT code, with searches for lower electronic states, 9 runs (81 to 82 atoms): 138 to 373 s each on 16 vCPUs (AMD EPYC).", "a search for resting places and paths, by the learned potential PET-MAD-S 1.6 (82 atoms): 885 s on 8 vCPUs (Intel Xeon).", "r²SCAN+rVV10 climbing elastic band in our DFT code, with a search for lower electronic states at its top, 6 runs (82 atoms): 1,047 to 1,697 s each on 16 vCPUs (AMD EPYC).", "single points in our DFT code, with searches for lower electronic states, by r²SCAN+rVV10, rev-vdW-DF2, RPBE, 4 runs (1 to 82 atoms): 148 to 711 s each on 16 vCPUs (AMD EPYC).", "HSE06+rVV10 single point in our DFT code, started from r²SCAN+rVV10's, with searches for lower electronic states, 3 runs (1 to 82 atoms): 21 to 67 s each on one H200.", "single points in our DFT code, with searches for lower electronic states, by r²SCAN+rVV10 (81 atoms): 269 s on 16 vCPUs (AMD EPYC).", "HSE06+rVV10 single point in our DFT code, started from r²SCAN+rVV10's, with searches for lower electronic states (81 atoms): 42 s on one H100.", "r²SCAN+rVV10 relaxation of the solid metal in our DFT code (1 atoms): 6 s on 8 vCPUs (AMD EPYC)."]}